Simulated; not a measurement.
{"subject": "Diffusion of one W adatom on Os(0001)", "series": ["Adatoms on Os(0001), in which the adatom changes", "W adatoms on metals' close-packed faces, in which the substrate's metal changes"], "substrate": "The cell has Os₆₄ and one adatom, in 10.92 × 10.92 Å at 60°, and is 22.0 Å high. It was cut from the hcp crystal (a = 2.731 Å in r²SCAN+rVV10, and r²SCAN+rVV10's c/a of 1.578), with close-packed rows along x, and its lowest 32 atoms are held. The clean slab was relaxed in each semilocal method, also from one random shake, which found nothing lower by over 0.02 eV. No other reconstruction was tried, whatever the real face does.", "method": {"r²SCAN+rVV10": "Plane-wave PAW in the DFT code, with a cutoff of 570 eV (the middle of a smooth one), 3 × 3 k-points centred on Γ, Gaussian smearing of 0.15 eV extrapolated to zero, and a dipole correction. Sites and saddles were run without spin, unless a test of each found a lower magnetic state. Each site and saddle is converged to 0.03 eV/Å on DFT's own forces, and each saddle's DFT curvature along its path is negative or nearly zero, unless a doubt says otherwise. Forces had an SCF tolerance of 1e-6 eV an atom, which is looser than the default. Each energy had the default, and the program's search for lower electronic states.", "PBEsol": "Converged in the same way at its own lattice constant (-0.1%), with a cutoff of 420 eV. Its points began at r²SCAN+rVV10's, and it had no search of its own for other sites or paths.", "RPBE": "Converged in the same way at its own lattice constant (+1.2%), with a cutoff of 420 eV. Its points began at r²SCAN+rVV10's, and it had no search of its own for other sites or paths.", "search": "The learned potential PET-MAD-S v1.6.0 and then PET-OMAD-S v1.0.0, corrected to this case's 13 r²SCAN+rVV10 points, proposed the structures. From 6 unlike places it found 2 sites and traced 2 paths between sites, and 1 exchange with one surface atom, of which DFT followed the lowest if it came within about 0.6 eV of the hops. Every energy here is DFT's, but which sites a saddle joins, and the stability of each point in other directions, rest on that corrected potential. An exchange that DFT didn't follow can still end far below the adatom's lowest site.", "left_out": "The energies have no zero-point or thermal part, and no spin–orbit coupling. The cell is neutral, and the surface has no defects but those named."}, "known_errors": ["Against 87 measured barriers on flat faces, mostly of metals, r²SCAN+rVV10's median error is 26% (0.08 eV), more often too high than too low, which misses our mark of 20%. Between cases that share an adatom or a substrate and differ by over 0.1 eV, it has the right order in 169 of 186 pairs, with a mean error of 47% of the mean difference. The measurements have errors too, and those of different laboratories sometimes differ severalfold. On the 67 that all three have, the median errors are 25% in r²SCAN+rVV10, 26% in PBEsol and 19% in RPBE.", "Against 26 measured adsorption energies of metal atoms, nearly all on metals, r²SCAN+rVV10's median error is 26% (0.53 eV; always guessing the measured median gives 15%), and it binds too strongly in 21. That misses our mark of 10%.", "A harder search from other starts, begun on another potential, was made for 24 random cases of this sort. It changed none of 31 barriers by over 0.03 eV, and 2 more had a value in only one of the searches. Rearranged structures are only met by chance, and it met one over 0.1 eV below the usual search's lowest in 1 of those cases. In one its lowest site was 1.6 eV (20%) higher.", "In 15 random cases on flat metals, two more layers with a finer k-mesh and more vacuum changed barriers by a mean of 0.01 eV (2% of their mean size) and at most 0.03 eV, and adsorption energies by a mean of 0.04 eV (1% or less of their mean size) and at most 0.14 eV. In 1 case the larger cell gave no barrier. In one more the two cells' lowest sites were unlike structures, 2.8 eV apart.", "In 11 random cases on flat metals, a wider cell changed barriers by a mean of 0.01 eV (3% of their mean size) and at most 0.07 eV, and adsorption energies by a mean of 0.04 eV (1% of their mean size) and at most 0.11 eV. In one more the two cells' lowest sites were unlike structures, 1.1 eV apart."], "meanings": "An adsorption energy is from the clean slab and the free atom, and is negative where the atom binds. A barrier for hopping is the highest saddle on the lowest route that was found from the adatom's lowest site to a copy of it, less that site's energy. A structure counts as rearranged, and not as a site, if an atom of the slab has left its place, or if the adatom lies over 2 Å below where it would touch the slab from above (by covalent radii).", "energies_eV": {"barrier for hopping, in the easiest direction": {"r²SCAN+rVV10": 0.707, "PBEsol": 0.702, "RPBE": 0.674}, "adsorption energy": {"r²SCAN+rVV10": -7.016, "PBEsol": -7.78, "RPBE": -6.492}}, "agreement_between_methods": ["The barrier for hopping spans 0.033 eV among these 3 methods, or 5% of their mean size.", "The adsorption energy spans 1.288 eV among these 3 methods, or 18% of their mean size.", "They agree on the sign of each energy that more than one of them gives."], "rates_per_second": {"about": "At 25, 100, 250 and 400 °C, for crossing one copy of that saddle from the site that its barrier counts from, by transition-state theory with no tunnelling or recrossing. Every method takes r²SCAN+rVV10's prefactors, which treat the adatom alone, on a held slab, as a quantum harmonic oscillator. The prefactors haven't been checked against measurements, and an error of 0.1 eV in a barrier changes a rate 49-fold at 25 °C and 5.6-fold at 400 °C.", "hopping, in the easiest direction": {"prefactor": "2.6e12, 2.6e12, 2.6e12, 2.6e12 (from vibrations of 3.1, 3.1 and 6.2 THz at the site, and 3.9 and 6.0 THz across the saddle)", "r²SCAN+rVV10": "2.9e0, 7.3e2, 4.0e5, 1.3e7", "PBEsol": "3.5e0, 8.5e2, 4.4e5, 1.4e7", "RPBE": "1.0e1, 2.0e3, 8.2e5, 2.3e7", "fastest_over_slowest": "3.6, 2.8, 2.1, 1.8"}}, "routes_in_r²SCAN+rVV10": {"barrier for hopping, in the easiest direction": "Routes of this height span the whole plane. On the corrected potential one of them has 2 moves, of 1.6 and 1.6 Å, and advances by (-2.7, 0.0) Å."}, "sites_and_saddles_in_r²SCAN+rVV10": {"lowest site": {"place": "an hcp hollow (above an atom of the second layer)", "nearest_neighbours_A": "3 Os at 2.39", "height_over_the_clean_slab's_outermost_atom_A": 1.79, "most_displaced_atom_of_the_slab": "Os, by 0.14 Å", "adatom's_Bader_charge_e": 0.55, "adatom's_Hirshfeld_moment_muB": 0.0, "change_in_the_work_function_eV": -0.88, "atoms_around_the_adatom_A": "W 0.00 0.00 0.00; Os -1.46 -0.84 -1.70; Os 0.00 1.68 -1.70; Os 1.46 -0.84 -1.70; Os 2.76 1.59 -1.78; Os -2.76 1.59 -1.78; Os 0.00 -3.18 -1.78; Os 0.00 0.00 -3.90"}, "saddle of the hop": {"energy_over_the_lowest_site_eV": 0.707, "place": "a bridge", "nearest_neighbours_A": "2 Os at 2.32, 1 Os at 2.75", "height_over_the_clean_slab's_outermost_atom_A": 1.79, "most_displaced_atom_of_the_slab": "Os, by 0.17 Å", "adatom's_Bader_charge_e": 0.52, "adatom's_Hirshfeld_moment_muB": 0.0, "change_in_the_work_function_eV": -0.86, "adatom's_rough_share_of_the_motion_along_the_path": 0.91, "atoms_around_the_adatom_A": "W 0.00 0.00 0.00; Os 0.88 1.26 -1.74; Os -0.65 -1.39 -1.74; Os -1.89 1.09 -1.67; Os 2.20 -1.27 -1.72; Os -3.30 -1.27 -1.79; Os -0.55 3.50 -1.79; Os 0.82 -0.47 -3.89; Os 0.83 -3.66 -1.80; Os 3.59 1.11 -1.80"}, "other site 1": {"energy_over_the_lowest_site_eV": 0.466, "place": "an fcc hollow (above no atom of the second layer)", "nearest_neighbours_A": "3 Os at 2.39", "height_over_the_clean_slab's_outermost_atom_A": 1.82, "most_displaced_atom_of_the_slab": "Os, by 0.14 Å", "adatom's_Bader_charge_e": 0.55, "adatom's_Hirshfeld_moment_muB": 0.0, "change_in_the_work_function_eV": -0.86, "atoms_around_the_adatom_A": "W 0.00 0.00 0.00; Os 0.00 -1.66 -1.72; Os -1.44 0.83 -1.72; Os 1.44 0.83 -1.72; Os -2.76 -1.59 -1.80; Os 2.76 -1.59 -1.80; Os 0.00 3.19 -1.80"}}, "clean_surface": {"work_function_eV": {"r²SCAN+rVV10": 5.48, "PBEsol": 5.47, "RPBE": 5.2}, "top_layer's_d_band_centre_from_the_Fermi_level_eV": {"r²SCAN+rVV10": {"Os": -1.7}}}, "free_atom": {"moment_muB": {"r²SCAN+rVV10": 6.0, "PBEsol": 6.0, "RPBE": 6.0}, "note": "Each is that method's lowest state, while the real atom has 4 unpaired electrons (by ASE's table)."}, "run_times": ["r²SCAN+rVV10 relaxation of a bulk metal in the DFT code (2 atoms): 18 s on 8 vCPUs (AMD EPYC).", "r²SCAN+rVV10 relaxation of a clean slab (64 atoms): 483 s on 16 vCPUs (AMD EPYC).", "search for sites and paths on the learned potential PET-MAD-S v1.6.0 (65 atoms): 156 s on 8 vCPUs (AMD EPYC).", "r²SCAN+rVV10 single points that steer the search in the DFT code, 2 runs (65 atoms): 308 to 311 s each on 16 vCPUs (Intel Xeon).", "search for sites and paths on the learned potential PET-OMAD-S v1.0.0, corrected to the DFT points so far, 2 runs (65 atoms): 107 to 146 s each on 8 vCPUs (AMD EPYC).", "r²SCAN+rVV10 points that settle a minimum, and its search for lower states, in the DFT code, 2 runs (65 atoms): 795 to 1,229 s each on 16 vCPUs (AMD EPYC, Intel Xeon).", "r²SCAN+rVV10 points that settle a saddle, and its search for lower states, in the DFT code (65 atoms): 1,263 s on 16 vCPUs (Intel Xeon).", "r²SCAN+rVV10 single point of a clean slab, with the search for lower states, in the DFT code (64 atoms): 1,715 s on 16 vCPUs (Intel Xeon).", "r²SCAN+rVV10 states of a free atom in the DFT code (1 atoms): 43 s on 8 vCPUs (AMD EPYC).", "r²SCAN+rVV10 single points for the adatom's vibrations in the DFT code, 2 runs (65 atoms): 284 to 898 s each on 16 vCPUs (AMD EPYC, Intel Xeon).", "PBEsol relaxation of a bulk metal in the DFT code (2 atoms): 9 s on 8 vCPUs (AMD EPYC).", "PBEsol relaxation of a clean slab, 2 runs (64 atoms): 23 to 319 s each on 16 vCPUs (AMD EPYC).", "PBEsol single point of a clean slab, with the search for lower states, in the DFT code (64 atoms): 318 s on 16 vCPUs (AMD EPYC).", "PBEsol states of a free atom in the DFT code (1 atoms): 13 s on 8 vCPUs (AMD EPYC).", "PBEsol points that settle a minimum, and its search for lower states, in the DFT code (65 atoms): 212 s on 16 vCPUs (AMD EPYC).", "PBEsol points that settle a saddle, and its search for lower states, in the DFT code (65 atoms): 305 s on 16 vCPUs (Intel Xeon).", "RPBE relaxation of a bulk metal in the DFT code (2 atoms): 9 s on 8 vCPUs (AMD EPYC).", "RPBE relaxation of a clean slab, 2 runs (64 atoms): 32 to 323 s each on 16 vCPUs (AMD EPYC).", "RPBE single point of a clean slab, with the search for lower states, in the DFT code (64 atoms): 361 s on 16 vCPUs (AMD EPYC).", "RPBE states of a free atom in the DFT code (1 atoms): 13 s on 8 vCPUs (AMD EPYC).", "RPBE points that settle a minimum, and its search for lower states, in the DFT code (65 atoms): 249 s on 16 vCPUs (Intel Xeon).", "RPBE points that settle a saddle, and its search for lower states, in the DFT code (65 atoms): 410 s on 16 vCPUs (Intel Xeon)."]}